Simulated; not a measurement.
{"fragment": "SiH3SiH2SiH2", "formula": "Si3H7", "covered_by": "CH3*, 6 in the cell, or 4.8 a nm²", "face": "tetragonal WSi₂(112)", "about": "Part of a network of reactions for the thermal atomic layer deposition of WSi2 on itself. The slab was cut from the crystal at rev-vdW-DF2's lattice (a = 3.226, c = 7.858 Å), and is 8.4 Å thick, with its lowest 57% of atoms held and Si outermost. In rev-vdW-DF2 it had the lowest surface energy of 19 endings of 9 low-index faces that aren't polar, each in its smallest cell, at chemical potentials midway between those of the film's equilibria with its two neighbouring solids. In rev-vdW-DF2's tests of this slab with Cl, CO and an adatom, a finer k-mesh than the energies' moved an energy of adsorption by up to 0.005 eV (0.3%), a wider cell (where the site was the same) by 0.04 eV (2.4%), and more held layers by 0.09 eV (5.5%), where the percentages are of those energies' mean size. Its outer atoms shift off their symmetric places, in patterns that lie within 0.02 eV a cell of one another. The film is taken to be this form of the crystal, though it may grow in another, or be amorphous.", "method": "Plane-wave PAW DFT in our DFT code. rev-vdW-DF2 made the structures and vibrations, from starts that learned potentials proposed, and r²SCAN+rVV10, optB88-vdW and RPBE are single points on those structures. optB88-vdW is close kin to rev-vdW-DF2, so their agreement shows little. RPBE has no dispersion, so it binds large fragments too weakly, to the slab and to each other. A star marks what is adsorbed. Energies are electronic, with no zero-point energy unless they say so. PET-MAD ran with D3 dispersion. The slab is W24Si60, with its lowest 48 atoms held, in a cell of 1.24 nm² by 27.5 Å, with a dipole correction. Its k-mesh is 2×2 shifted for structures and 3×3 for energies, which are extrapolated from a Gaussian smearing of 0.2 eV. Each energy had a search for lower electronic states. rev-vdW-DF2's also tested for a magnet, and the other methods have spin only where it found one. In a bond or a structure the slab's atoms are marked (s) and the layer's (l), and z is from the slab's highest atom under the layer alone. Atoms count as bonded within 1.22 times the sum of their covalent radii plus 0.1 Å, and hollows of different stacking aren't told apart. Wavenumbers are with the slab held still, so by the reduced mass the stretch of a bond to one of its atoms is too low, by up to about half where that atom is much the lighter. The layer is held still too, so the stretch of a heavy atom's bond to one of its light atoms can be several times too low. The layer's copies are spectators, and whatever the equation names is added to them. Every structure has that same count, which stay whole on the slab but are arranged anew, and its energy is taken against the layer alone, as its own search arranged it, which needn't be the lowest way. What is added can squeeze the spectators into the rest of a small cell, which can cost more than on a wide face at this coverage. Only a metal atom that is added, bare or in a complex, may bond to spectators, and not if one of its ligands is their like. Any other bond to one counts as another species, and so as another step. Whether such a layer would form, or last at a process's temperature, isn't tested here.", "the_layer_alone_in_rev-vdW-DF2": {"copies_by_their_bonds": {"C to 1 Si": 6}}, "known_errors": ["Against 9 binding energies of H, O and small molecules on Ru, Rh and Ir, derived from measurements, the mean absolute error was 0.33 eV (29% of the mean size) in rev-vdW-DF2, 0.49 (43%) in r²SCAN+rVV10, 0.33 (29%) in optB88-vdW and 0.29 (25%) in RPBE. In rev-vdW-DF2, all of them were too strong. RPBE's error is mostly that of NH₃ and two alkanes, which it binds too weakly or not at all. In rev-vdW-DF2, 7 differences between them of over 0.2 eV (0.61 on average) were 25% off, and 100% had the right sign. So rev-vdW-DF2 missed our pass mark (0.2 eV and 25%, with differences under 50% off and 85% right in sign). Trends between faces are barely tested. No measured case had a halogen, a precursor or a large ligand, or was on Mo or a compound.", "That check is of clean faces. Among spectators only two values were checked, water's binding among O on Ru and CO's barrier to burning among O on Rh (with 0.44 of a layer, against the measured 0.5), and the mean absolute error was 0.18 eV (20% of the mean size) in rev-vdW-DF2, 0.33 (37%) in r²SCAN+rVV10, 0.18 (21%) in optB88-vdW and 0.27 (30%) in RPBE. These are too few for a pass.", "A lower arrangement may exist. A fragment that is no step's reactant has seldom had such a start.", "Of 161 random states and tops on covered faces, a search twice as long from another seed found one lower by over 0.1 eV for 29 (18%), by 1.12 eV at most, and only a higher one for 25. It found one for 1 of the 2 that had none.", "In 14 random cases with no spin in the narrower cells, VASP's r²SCAN+rVV10 gave the saddles' heights over their two ends within 0.008 eV of this program's on average (1.0% of their mean size), and 0.04 eV at worst."], "search": "The learned potential PET-MAD relaxed 68 starts, and then 32 changes to the lowest. Some were set aside, as a spectator rose out of contact with the slab (12 starts); it broke up (1 start). Another learned potential relaxed the lowest again. DFT relaxed 5 of the proposed structures.", "reaction": "3 SiH4(g) → SiH3SiH2SiH2* + 2.5 H2(g)", "its_energy_eV": {"covered": {"rev-vdW-DF2": 0.14, "r²SCAN+rVV10": 0.14, "optB88-vdW": 0.16, "RPBE": 1.56, "range": "1.42 eV, 284% of their mean size (0.02 eV without RPBE)", "signs": "agree"}, "clean": {"rev-vdW-DF2": -1.07, "r²SCAN+rVV10": -1.11, "optB88-vdW": -1.1, "RPBE": -0.23}}, "rise_from_the_clean_face_eV": {"rev-vdW-DF2": 1.21, "r²SCAN+rVV10": 1.24, "optB88-vdW": 1.26, "RPBE": 1.79, "range": "0.58 eV, 42% of their mean size (0.05 eV without RPBE)", "signs": "agree"}, "in_rev-vdW-DF2": {"bonded": "Si to 2 Si and 1 W", "bonded_on_the_clean_face": "Si to 1 Si", "bonds_to_the_slab_Å": {"Si1–W(s)": [2.63], "Si1–Si(s)": [2.81, 2.9]}, "own_bonds_Å": {"Si1–H2": 1.51, "Si1–H3": 1.51, "Si1–Si4": 2.37, "Si4–H5": 1.5, "Si4–H6": 1.5, "Si4–Si7": 2.35, "Si7–H8": 1.5, "Si7–H9": 1.49, "Si7–H10": 1.5}, "bader_charge_e": -0.2, "bader_charges_e": {"Si1": 1.23, "Si4": 1.2, "Si7": 1.89}, "work_function_eV": {"the_layer_alone": 4.12, "with_it": 4.51}, "wavenumbers_cm-1": "46 57 91 103 115 133 182 247 388 409 429 472 496 537 640 659 750 768 851 903 912 919 928 2013 2047 2089 2136 2143 2145 2153", "to_the_nearest_spectators_Å": ["H3–H(l) 2.30", "Si4–H(l) 2.99", "Si1–C(l) 3.18"], "structure_Å": "Si1 0.00 0.00 1.36; H2 0.69 -0.99 2.27; H3 -1.46 -0.10 1.74; Si4 0.23 1.94 2.71; H5 -1.15 2.49 2.88; H6 1.13 3.07 2.30; Si7 0.80 1.16 4.86; H8 0.74 2.25 5.88; H9 2.17 0.56 4.90; H10 -0.19 0.11 5.25; W(s) 0.38 -0.54 -1.18; Si(s) -0.52 1.91 -0.63; Si(s) -1.18 -2.32 0.06; H(l) -3.44 0.92 2.29; H(l) -0.51 4.81 2.36; C(l) -1.44 -2.78 1.91"}, "run_times": ["a search for a fragment's layers with the learned potential PET-MAD (156 atoms): 7,983 s on 16 vCPUs (AMD EPYC).", "anneals by molecular dynamics, and relaxations with a learned potential, and not DFT (108 atoms): 103 s on one shared H100.", "relaxations with a learned potential, and not DFT, 2 runs (108 to 118 atoms): 1 to 2 s each on one shared H100.", "rev-vdW-DF2 relaxation of a slab in our DFT code, 7 runs (108 to 118 atoms): 94 to 481 s each on 16 vCPUs (AMD EPYC, Intel Xeon).", "rev-vdW-DF2 single point on a slab in our DFT code, with a search for lower electronic states, 4 runs (108 to 118 atoms): 53 to 310 s each on 16 vCPUs (AMD EPYC, Intel Xeon).", "a search for a fragment's poses with the learned potential PET-MAD (94 atoms): 412 s on 16 vCPUs (AMD EPYC).", "a search for a fragment's poses among spectators with the learned potential PET-MAD (118 atoms): 329 s on 16 vCPUs (Intel Xeon).", "r²SCAN+rVV10 single point on a slab in our DFT code, with a search for lower electronic states, 2 runs (108 to 118 atoms): 142 to 257 s each on 16 vCPUs (AMD EPYC, Intel Xeon).", "optB88-vdW single point on a slab in our DFT code, with a search for lower electronic states, 2 runs (108 to 118 atoms): 39 to 43 s each on 16 vCPUs (AMD EPYC).", "RPBE single point on a slab in our DFT code, with a search for lower electronic states, 2 runs (108 to 118 atoms): 44 to 127 s each on 16 vCPUs (Intel Xeon).", "rev-vdW-DF2 force constants of an adsorbate by finite differences in our DFT code, 2 runs (118 atoms): 382 to 492 s each on 16 vCPUs (AMD EPYC)."]}